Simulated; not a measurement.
{"reaction": "RuH2(PF3)4 + NH3 → RuH(NH2)(PF3)4 + H2", "what": "Exchange of H in dihydridotetrakis(trifluorophosphine)ruthenium with NH3, in the gas", "ligands": {"PF3": "trifluorophosphine", "NH2": "amido"}, "about": "Each species is calculated as one uncharged molecule in vacuum, in its lowest form found, whatever its form in a real solid, liquid or vapour. Molecules are chosen to fill series, and some have never been made.", "method": {"program": "The DFT code, in Gaussian basis sets, with all electrons and scalar relativity (X2C).", "structures": "Shapes, conformers and spins were searched with the learned potential OrbMol-v2. The lowest few of each spin were then relaxed in PBE0-D3(BJ), which also gave the harmonic vibrations. That used x2c-TZVPPall on C and H, and the energies' basis on other atoms.", "energies": "Single points on those structures, each with a search for lower electronic states, in x2c-TZVPPall (quadruple zeta from K on) with added diffuse functions, and with no counterpoise correction. Open shells are unrestricted, and so is a singlet where that lowers it. Each species has the spin that is lowest in ωB97M-V, which is the main method. ωB97M(2) is a double hybrid. Its second-order term can fail badly for a partly filled d shell, above all in the first row.", "CCSD(T)": "On restricted Hartree–Fock orbitals, in x2c-TZVPPall, plus MP2's change on going to x2c-QZVPPall with added diffuse functions. Hf to Hg instead have cc-pwCVTZ-PP and cc-pwCVQZ-PP, with core potentials. The valence is correlated, with any shells just under it, and the rest is frozen. It isn't extrapolated to a complete basis.", "thermal_terms": "An ideal gas at 1 bar, of rigid rotors with PBE0-D3(BJ)'s unscaled harmonic vibrations. The entropy of modes under about 100 cm⁻¹ is damped by Grimme's formula. Only one conformer counts, so entropies and free energies of floppy molecules are rough. All the methods share these terms, and the spin–orbit shift.", "charges_and_bond_orders": "Intrinsic charges and spin populations come from the DFT code's own form of intrinsic atomic orbitals, and bond orders are Wiberg–Mayer indices in similar orbitals.", "spin_orbit_coupling": "Its shift is that of self-consistent two-component PBE0, in a triple-zeta basis with spin–orbit core potentials on heavy atoms. A light degenerate radical has its first-order lowering instead, and a free F, Cl or Br atom has its hydride's shift plus that lowering (an atom's from the DFT code's built-in PBE atom)."}, "check_against_measurements": "This reaction counts as unchecked, as the check had too few cases like it. On 30 measured exchange enthalpies (nearly all the mean, per ligand, of replacing all of a centre's halides, methyls or hydrides with HF or water), ωB97M-V is off by a mean of 5 kJ/mol (11%), and passes the marks that were set beforehand.", "check_of_the_search": "Of 139 random reactions that were searched again, with 2.5 times the effort and other random starts, 0 of 263 species and 2 of 32 saddles came out over 4 kJ/mol lower. The largest fall in a barrier was 41 kJ/mol (13%). The reaction enthalpies moved by a mean of 0.1 kJ/mol (0.04%). That leaves out 1 whose repeat hadn't ended.", "doubts": ["Some of these results are doubtful; see the notes after them."], "products_less_reactants": {"enthalpy_at_298_K_kJ_per_mol": {"ωB97M-V": 195.2, "PBE0-D3(BJ)": 192.3, "r²SCAN-D4": 174.2, "ωB97M(2)": 195.4, "CCSD(T)": 193.0}, "agreement": "The 5 values agree on its sign. They span 21 kJ/mol, or 11% of ωB97M-V's.", "its_parts_kJ_per_mol": {"ωB97M-V electronic energy": 206.2, "spin–orbit shift": -0.2, "PBE0-D3(BJ) zero-point energy": -14.8, "heating to 298 K": 4.0}, "PBE0-D3(BJ)_entropy_at_298_K_J_per_mol_K": -20, "ωB97M-V_Gibbs_energy_at_1_bar_kJ_per_mol": {"298 K": 201, "500 K": 206, "700 K": 209}, "D3(BJ)_dispersion's_part_of_PBE0's_value_kJ_per_mol": -8.5}, "barrier": {"path": "One step, in the reactant's spin, in which one molecule of the co-reactant binds to the centre, and passes a hydrogen to the leaving ligand's donor atom. No other mechanism was searched, and one may be faster. Any complex of the two reactants isn't calculated here. Where a Lewis acid meets a base such as NH3 or H2O, the barrier from their complex can be higher by 100 kJ/mol or more.", "no_result": "In 48 tries the learned potential OrbMol-v2 found no saddle point that joins these reactants and products. That doesn't show that there is none."}, "species": [{"species": "RuH2(PF3)4", "name": "dihydridotetrakis(trifluorophosphine)ruthenium", "formula": "H2F12P4Ru", "spin": "singlet", "spins_tried": ["singlet", "triplet", "quintet"], "starts_relaxed": {"by the learned potential": 30, "by DFT, until clearly higher": 5}, "in_PBE0-D3(BJ)": {"bonds_to_the_centre": [{"ligand": "H", "count": 2, "distances_Å": {"Ru–H": 1.634}, "bond_order": 0.53, "relaxed_force_constant_N_per_m": 225, "ligand's_intrinsic_charge_e": -0.19}, {"ligand": "PF3", "count": 2, "distances_Å": {"Ru–P": 2.208}, "bond_order": 0.65, "relaxed_force_constant_N_per_m": 236, "ligand's_intrinsic_charge_e": 0.16}, {"ligand": "PF3", "count": 2, "distances_Å": {"Ru–P": 2.241}, "bond_order": 0.65, "relaxed_force_constant_N_per_m": 211, "ligand's_intrinsic_charge_e": 0.1}], "angles_degrees": {"H–Ru–H": [85], "H–Ru–P": [78, 79, 80, 88, 90, 173, 175], "P–Ru–P": [97, 99, 101, 150]}, "centre's_charge_e": {"intrinsic": -0.14, "Bader": 0.1}, "dipole_moment_D": 0.02, "highest_filled_level_eV": -8.67, "orbital_gap_eV": 7.94, "zero_point_energy_kJ_per_mol": 154.5, "entropy_at_298_K_J_per_mol_K": 631, "strongest_harmonic_infrared_bands_[cm⁻¹,km/mol]": [[872, 392], [880, 343], [907, 618], [918, 968], [926, 592]], "atoms_Å": "Ru 0.000 0.000 0.000; H -1.106 -0.176 -1.190; H 0.806 0.931 -1.074; F -1.441 2.648 -1.119; P -1.132 1.886 0.194; F -2.571 1.874 0.786; F -0.560 3.082 1.011; F -1.839 -0.726 2.642; P -1.239 -1.312 1.329; F -2.536 -1.957 0.763; F -0.603 -2.600 1.937; F 0.905 -1.321 -2.787; P 0.931 -1.563 -1.257; F 2.440 -1.914 -1.118; F 0.357 -3.010 -1.253; F 2.426 1.753 1.335; P 1.638 0.419 1.470; F 1.307 0.518 2.992; F 2.856 -0.545 1.576"}}, {"species": "NH3", "name": "ammonia", "formula": "H3N", "smiles": "N", "spin": "singlet"}, {"species": "RuH(NH2)(PF3)4", "name": "amidohydridotetrakis(trifluorophosphine)ruthenium", "formula": "H3F12NP4Ru", "spin": "singlet", "spins_tried": ["singlet", "triplet", "quintet"], "starts_relaxed": {"by the learned potential": 36, "by DFT, until clearly higher": 8}, "in_PBE0-D3(BJ)": {"bonds_to_the_centre": [{"ligand": "H", "count": 1, "distances_Å": {"Ru–H": 1.642}, "bond_order": 0.58, "relaxed_force_constant_N_per_m": 159, "ligand's_intrinsic_charge_e": -0.21}, {"ligand": "NH2", "count": 1, "distances_Å": {"Ru–N": 1.988}, "bond_order": 0.66, "relaxed_force_constant_N_per_m": 178, "ligand's_intrinsic_charge_e": -0.35}, {"ligand": "PF3", "count": 1, "distances_Å": {"Ru–P": 2.203}, "bond_order": 0.77, "relaxed_force_constant_N_per_m": 235, "ligand's_intrinsic_charge_e": 0.1}, {"ligand": "PF3", "count": 1, "distances_Å": {"Ru–P": 2.268}, "bond_order": 0.61, "relaxed_force_constant_N_per_m": 166, "ligand's_intrinsic_charge_e": 0.11}, {"ligand": "PF3", "count": 1, "distances_Å": {"Ru–P": 3.153}, "bond_order": 0.1, "relaxed_force_constant_N_per_m": 106, "ligand's_intrinsic_charge_e": 0.02}, {"ligand": "PF3", "count": 1, "distances_Å": {"Ru–P": 2.119}, "bond_order": 0.96, "relaxed_force_constant_N_per_m": 333, "ligand's_intrinsic_charge_e": 0.24}], "angles_degrees": {"H–Ru–N": [85], "H–Ru–P": [78, 88, 90, 176], "N–Ru–P": [69, 92, 105, 159], "P–Ru–P": [91, 92, 96, 101, 167]}, "centre's_charge_e": {"intrinsic": 0.09, "Bader": 0.39}, "dipole_moment_D": 1.04, "highest_filled_level_eV": -7.04, "orbital_gap_eV": 4.41, "zero_point_energy_kJ_per_mol": 203.9, "entropy_at_298_K_J_per_mol_K": 673, "strongest_harmonic_infrared_bands_[cm⁻¹,km/mol]": [[879, 400], [887, 402], [900, 860], [923, 471], [954, 337]], "atoms_Å": "Ru 0.000 0.000 0.000; H 1.358 0.616 -0.686; N -0.726 -0.006 -1.850; H -0.096 0.065 -2.635; H -1.514 -0.574 -2.127; F 0.394 0.062 3.278; P 0.725 0.777 1.930; F 2.249 0.978 2.168; F 0.256 2.211 2.337; F -2.942 -0.037 1.580; P -1.903 -0.922 0.820; F -2.889 -1.613 -0.173; F -1.793 -2.072 1.861; F -1.942 4.088 -0.066; P -1.514 2.689 -0.646; F -2.917 2.250 -1.184; F -0.894 3.201 -1.986; F 0.963 -2.914 0.935; P 1.317 -1.657 0.088; F 2.781 -1.478 0.568; F 1.611 -2.377 -1.256"}}, {"species": "H2", "name": "hydrogen", "formula": "H2", "smiles": "[H][H]", "spin": "singlet"}], "notes_on_the_results": {"doubts": ["By the learned potential, RuH(NH2)(PF3)4 has a rearranged form, with 1 N–P bond formed, that is about 289 kJ/mol lower. The values are for the intact form."]}, "run_times": ["search over shapes, conformers and spins, with the learned potential OrbMol-v2, 4 runs (2 to 21 atoms): 10 to 252 s each on 4 vCPUs (AMD EPYC).", "PBE0-D3(BJ) relaxations and vibrations, in the DFT code, 2 runs (19 to 21 atoms): 1,059 to 5,009 s each on 16 vCPUs (AMD EPYC).", "single points in four functionals, with PBE0's charges and bond orders, in the DFT code, 4 runs (19 to 21 atoms): 156 to 217 s each on 16 vCPUs (AMD EPYC).", "PBE0-D3(BJ) relaxations and vibrations, in the DFT code, 2 runs (2 to 4 atoms): 3 to 7 s each on 4 vCPUs (AMD EPYC).", "single points in four functionals, with PBE0's charges and bond orders, in the DFT code, 4 runs (2 to 4 atoms): 7 to 15 s each on 4 vCPUs (AMD EPYC).", "PBE0 single points without and with spin–orbit coupling, in the DFT code, 2 runs (19 to 21 atoms): 33 to 58 s each on 8 vCPUs (AMD EPYC).", "CCSD(T) in a triple-zeta basis, and MP2 in a quadruple-zeta one, in the DFT code, 2 runs (19 to 21 atoms): 57 to 87 s each on one H200.", "PBE0 single points without and with spin–orbit coupling, in the DFT code, 2 runs (2 to 4 atoms): 3 s each on 4 vCPUs (AMD EPYC).", "CCSD(T) in a triple-zeta basis, and MP2 in a quadruple-zeta one, in the DFT code, 2 runs (2 to 4 atoms): 3 s each on 4 vCPUs (AMD EPYC).", "search for the saddle point, with the learned potential OrbMol-v2 (23 atoms): 1,641 s on 4 vCPUs (AMD EPYC).", "ωB97M-V relaxation and vibrations, in the DFT code (19 atoms): 3,622 s on 16 vCPUs (Intel Xeon).", "ωB97M-V relaxation and vibrations, in the DFT code, 2 runs (2 to 4 atoms): 6 to 12 s each on 4 vCPUs (AMD EPYC).", "ωB97M-V relaxation and vibrations, in the DFT code (21 atoms): 632 s on 32 vCPUs (AMD EPYC)."]}